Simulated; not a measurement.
{"formula": "LuTiGe", "space_group": "P4/nmm", "property": "orbital make-up of the electronic states", "method": {"name": "r²SCAN, with Löwdin's projections of the states", "program": "our DFT code", "known_error": "In our tests on 61 crystals, our DFT code and VASP agreed within 0.05 eV on a centre and 1 point on a share nine times in ten, but another choice of orbitals often changes a share by 10 to 60% of itself, and typically moves a centre by 0.1 eV, or by 0.3 for an early metal's d and 0.7 for a metal's p."}, "notes": ["Our DFT code projects the states on free atoms' orbitals, made orthogonal by Löwdin's method, and our own script averages over energy, so counts and shares are approximate.", "A shell's centre is the mean energy of the middle 80% of its filled states, over all its element's atoms, and its marks are the means around their 10% and 90% points. Its count includes its share of the bonds, so a formally empty shell has one too.", "Energies are from the Fermi level, and states are counted down to −12 eV, or −17 for Lu 5d, Ti 3d, Ge 4s and Ge 4p. A shell may have gaps between its marks, so its centre is a mean and needn't be a level. Weight in a distant band can pull a mark far out, and the centre too.", "Densities of states are of both spins, and are converged to about 5%, except beside narrow peaks and in dips. Those at the Fermi level are averaged over about 0.1 eV, so beside a steep edge they take in its tail.", "The rest of the states lies in shells that aren't named, such as most elements' outer s, or in no orbital, as between the atoms. Most metals' empty p shells aren't projected on, so their neighbours' counts and shares take in part of that weight.", "The d shell of Lu is wide enough to take in part of the neighbours' states, so its weight in the filled states and at the Fermi level can be too high.", "r²SCAN puts Lu's filled 4f levels too high, so their centre is too shallow.", "These states are calculated without spin–orbit coupling, which would split Lu 4f.", "The remaining notes are on the crystal's structure and ground state.", "r²SCAN can give a metal moments that are too large, or that the real one lacks, and can choose the wrong order."], "caution": "The crystal's structure or ground state is in some doubt; see the notes after the results.", "values": {"filled_shells": {"Lu 5d": {"electrons_per_atom": 2.1, "centre_eV": -2.29, "lower_mark_eV": -7.4, "upper_mark_eV": -0.4}, "Lu 4f": {"electrons_per_atom": 14.0, "centre_eV": -4.83, "lower_mark_eV": -4.9, "upper_mark_eV": -4.8}, "Ti 3d": {"electrons_per_atom": 2.9, "centre_eV": -1.46, "lower_mark_eV": -3.8, "upper_mark_eV": -0.5}, "Ge 4s": {"electrons_per_atom": 1.3, "centre_eV": -8.88, "lower_mark_eV": -9.6, "upper_mark_eV": -6.9}, "Ge 4p": {"electrons_per_atom": 3.3, "centre_eV": -2.65, "lower_mark_eV": -4.4, "upper_mark_eV": -1.2}}, "states_at_the_fermi_level_per_eV_per_atom": 0.4, "mean_states_per_eV_per_atom_in_ranges_from_the_fermi_level": {"−1.5 to 0 eV": 0.73, "−0.3 to 0 eV": 0.4, "0 to 0.3 eV": 0.49, "0 to 1.5 eV": 0.68}, "shares_at_the_fermi_level_percent": {"Lu 5d": 44, "Ti 3d": 42, "Ge 4p": 7, "the rest": 6}, "states_at_the_fermi_level_per_eV_per_atom_of_its_element": {"Lu 5d": 0.54, "Lu 4f": 0.002, "Ti 3d": 0.51, "Ge 4s": 0.006, "Ge 4p": 0.091}}, "structure": {"origin_choice": 2, "cell": {"a": 3.986, "c": 7.513}, "sites": [["Lu", "2c", 0.25, 0.25, 0.3471], ["Ti", "2a", 0.75, 0.25, 0], ["Ge", "2c", 0.25, 0.25, 0.7483]], "relaxed_in": "r²SCAN", "starting_structure": "a calculated one from the Materials Project"}, "ground_state": {"method": "r²SCAN", "program": "our DFT code", "energy_above_hull_meV_per_atom": 0, "magnetic_order": "ferromagnetic"}, "notes_on_the_results": {"notes": ["Within 1.5 eV of the Fermi level the density of states, per eV and atom and averaged over about 0.1 eV, is highest (1.77) at −0.85 eV. It stays above half of that from −1.03 to −0.68 eV. Within 1.5 eV of the Fermi level it is lowest (0.34) at −1.40 eV.", "The remaining notes are on the crystal's structure and ground state.", "Learned potentials relaxed some other structures of this formula and put them higher, and DFT didn't calculate them, so one may still be lower."]}, "run_times": {"this_property": ["Our DFT code, r²SCAN single point with density of states (6 atoms, 405 k-points, 2,601-point k-mesh for the density of states, spin-polarised): 26 s on 16 vCPUs (AMD EPYC)."]}}